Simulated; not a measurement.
{"formula": "BaSnO3", "space_group": "Pm-3m", "property": "band gap", "method": {"name": "HSE06, without phonons or spin–orbit coupling, but for the values that name the coupling", "program": "dft", "known_error": "In our tests on 31 oxides and halides of Zn, Cd, Ga, In, Ge, Sn or Sb, HSE06's gap was nearly always narrower than the measured one, by 0.55 eV on average."}, "notes": ["The change that spin–orbit coupling makes to the gap is from HSE06 made self-consistent with it."], "values": {"band_gap_eV": 2.51, "gap_type": "indirect", "valence_top_at": "R", "conduction_bottom_at": "Γ", "least_direct_gap_eV": 2.95, "least_direct_gap_at": "Γ", "band_gap_with_spin_orbit_eV": 2.51, "least_direct_gap_with_spin_orbit_eV": 2.9}, "measured": ["The measured band gap is 3.17 eV, an indirect gap, at 5 K, by optical absorption, on a single crystal, taken here to be of the form with space group Pm-3m (Galazka et al., Journal of Physics: Condensed Matter, 2017).", "The measured least direct gap is 3.57 eV, an onset not corrected for exciton binding, at 300 K, by electron energy-loss spectroscopy, on a single crystal (Aggoune et al., arXiv:2105.07817, 2021).", "A measured gap includes the effects of vibrations and of spin–orbit coupling, which usually narrow it, and an optical one is lower again by the exciton's binding. Where the gap is indirect, a value that isn't said to be direct or indirect may be the lowest direct gap.", "Measured: band gap 3.1 eV (perovskite).", "Measured: smallest direct gap 3.57 eV (cubic perovskite, single crystal, 300 K, STEM-EELS).", "Measured: smallest direct gap 3.1 eV (cubic perovskite, single crystal, optical transmission)."], "structure": {"cell": {"a": 4.131}, "sites": [["Ba", "1a", 0, 0, 0], ["Sn", "1b", 0.5, 0.5, 0.5], ["O", "3c", 0, 0.5, 0.5]], "relaxed_in": "r²SCAN", "starting_structure": "a calculated one from the Open Quantum Materials Database"}, "ground_state": {"method": "r²SCAN", "program": "dft", "energy_above_hull_meV_per_atom": 0, "band_gap_eV": 1.56, "band_gap_with_spin_orbit_eV": 1.57, "magnetic_order": "none"}, "notes_on_the_results": {"notes": ["The remaining notes are on the crystal's structure and ground state.", "The crystal's relaxation began in space group Pnma with 20 atoms in the primitive cell, and ended within 0.03 Å of the higher symmetry of space group Pm-3m."]}, "run_times": {"this_property": ["HSE06 single point, 2 runs (5 atoms): 6 s (128 k-points) and 7 s (54 k-points) on 16 vCPUs (AMD EPYC).", "HSE06+SOC single point (5 atoms, 54 k-points): 11 s on 16 vCPUs (AMD EPYC).", "Together these used 6.4 vCPU-minutes."]}}